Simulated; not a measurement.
{"formula": "NbPt7", "space_group": "C2/m", "property": "optical response and colour of a metal", "method": {"name": "r²SCAN", "program": "dft", "known_error": "In our tests on 21 metals, its reflectance near 633 nm missed the measured one by 4 percentage points in the median, but by 19 to 28 in copper, TiN and AuAl₂, and in an earlier test by 38 in VN."}, "notes": ["The spectrum is that of independent particles, without local fields or spin–orbit coupling. The free electrons' damping isn't calculated, but taken as 0.1 eV. The transitions between bands are smeared by 0.1 eV, and their lifetimes, which would smooth peaks and dips, are left out.", "A reflectance is a flat surface's at normal incidence, and the colour is that of its mirror reflection in daylight. They and ε are means over polarisations. The film is free-standing and has that mean ε, and the sunlight is AM1.5G. The sphere is far smaller than the wavelength, and a value for a range is a mean over photon energy.", "The lowest plasmon is taken as the first energy at which ε₁ rises through zero with an ε₂ under 2, or under 5 if that zero is sharp."], "structure": {"cell": {"a": 8.905, "b": 3.916, "c": 7.956, "beta": 116.86}, "sites": [["Nb", "2a", 0, 0, 0], ["Pt", "2c", 0, 0, 0.5], ["Pt", "4i", 0.2502, 0, 0.8758], ["Pt", "4i", 0.2532, 0, 0.374], ["Pt", "4i", 0.4974, 0, 0.7581]], "relaxed_in": "r²SCAN", "starting_structure": "a calculated one from the Alexandria database"}, "values": {"unscreened_plasma_energy_of_free_electrons_eV": 3.8, "least_unscreened_plasma_energy_over_polarisations_eV": 3.38, "polarisation_of_plasmon_and_onset": "in the direction in which the crystal conducts best", "lowest_plasmon_eV": null, "interband_onset_eV": null, "reflectance_percent": {"450 nm": 67, "550 nm": 67, "633 nm": 69, "650 nm": 69}, "permittivity_at_633_nm": {"ε1": -11, "ε2": 38}, "interband_ε2": {"0.5 eV": 127, "0.75 eV": 95, "1 eV": 70, "1.25 eV": 59, "1.5 eV": 51, "2 eV": 37, "3 eV": 19, "5 eV": 6.7}, "plasmonic_quality_−ε1/ε2_at_633_nm": 0.3, "colour_CIELAB": {"L*": 86, "a*": 1, "b*": 1, "C*": 2}, "sunlight_absorbed_by_an_opaque_piece_percent": 30, "daylight_through_a_10_nm_film_percent": 12, "width_of_hyperbolic_range_eV": 0.0, "absorption_of_a_small_sphere_in_water_um2_per_um3": {"400 to 700 nm": 9.2, "700 to 1350 nm": 2.5}, "mean_interband_ε2_from_800_to_2500_nm": 77}, "ground_state": {"method": "r²SCAN", "program": "dft", "energy_above_hull_meV_per_atom": 32, "magnetic_order": "none"}, "notes_on_the_results": {"notes": ["The free electrons' plasma energy is 3.80 eV (4.2 perpendicular to the bc plane, 3.8 along b and 3.4 along c). The plasmon is given for light polarised in the direction in which the crystal conducts best. That polarisation's ε₁ first rises through zero at 7.84 eV, but with an ε₂ of 4.2 that is too damped to count as a plasmon. With such a loss a zero counts only if its width is under a fifth of its energy, and this one's width is more than that energy. That polarisation has no plasmon up to 24 eV.", "For light polarised in the direction in which the crystal conducts best, the ε₂ of the transitions between bands is already over 1 at 0.3 eV, the lowest energy that is looked at, so no onset is given.", "At 633 nm, depending on the polarisation, the reflectance runs from 66 to 71%, a contrast of 5 points.", "The absorption of a small sphere of it in water has no strong, clear peak between 0.5 and 5 eV, but rises to 76 μm² per μm³ by 5 eV. The sphere's plasmon needs ε₁ near −3.5 and a small ε₂.", "From 0.41 eV to 1.55 eV, ε₁ is negative for one polarisation and positive for another, and that is the widest of several such stretches. But to count as hyperbolic it has to be larger in size than ε₂ in both, and no such range is 0.05 eV wide. Within that stretch it comes nearest at 1.24 eV, where ε is −29 + 56i at 7° from a and 12 + 60i nearly perpendicular to the ab plane."]}, "run_times": {"this_property": ["r²SCAN single point with independent-particle optics (8 atoms, 480 k-points, 78 empty bands): 62 min on 4 vCPUs (AMD EPYC)."]}}